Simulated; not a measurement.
{"fragment": "N", "formula": "N", "covered_by": "F*, 12 in the cell, or 10.7 a nm²", "face": "Mo(110)", "about": "Part of a network of reactions for the thermal atomic layer deposition of Mo on itself. The slab was cut from the crystal at rev-vdW-DF2's lattice (a = 3.149 Å), and is 6.7 Å thick, with its lowest 50% of atoms held. In rev-vdW-DF2's tests of this slab with Cl, CO and an adatom, a finer k-mesh than the energies' moved an energy of adsorption by up to 0.03 eV (1.5%), a wider cell (where the site was the same) by 0.02 eV (0.8%), and more held layers by 0.02 eV (0.9%), where the percentages are of those energies' mean size. ", "method": "Plane-wave PAW DFT in our DFT code. rev-vdW-DF2 made the structures and vibrations, from starts that learned potentials proposed, and r²SCAN+rVV10, optB88-vdW and RPBE are single points on those structures. optB88-vdW is close kin to rev-vdW-DF2, so their agreement shows little. RPBE has no dispersion, so it binds large fragments too weakly, to the slab and to each other. A star marks what is adsorbed. Energies are electronic, with no zero-point energy unless they say so. PET-MAD ran with D3 dispersion. The slab is Mo64, with its lowest 32 atoms held, in a cell of 1.12 nm² by 22.5 Å, with a dipole correction. Its k-mesh is 2×2 shifted for structures and 3×3 for energies, which are extrapolated from a Gaussian smearing of 0.2 eV. Each energy had a search for lower electronic states. rev-vdW-DF2's also tested for a magnet, and the other methods have spin only where it found one. In a bond or a structure the slab's atoms are marked (s) and the layer's (l), and z is from the slab's highest atom under the layer alone. Atoms count as bonded within 1.22 times the sum of their covalent radii plus 0.1 Å, and hollows of different stacking aren't told apart. Wavenumbers are with the slab held still, so by the reduced mass the stretch of a bond to one of its atoms is too low, by up to about half where that atom is much the lighter. The layer is held still too, so the stretch of a heavy atom's bond to one of its light atoms can be several times too low. The layer's copies are spectators, and whatever the equation names is added to them. Every structure has that same count, which stay whole on the slab but are arranged anew, and its energy is taken against the layer alone, as its own search arranged it, which needn't be the lowest way. What is added can squeeze the spectators into the rest of a small cell, which can cost more than on a wide face at this coverage. Only a metal atom that is added, bare or in a complex, may bond to spectators, and not if one of its ligands is their like. Any other bond to one counts as another species, and so as another step. Whether such a layer would form, or last at a process's temperature, isn't tested here.", "the_layer_alone_in_rev-vdW-DF2": {"copies_by_their_bonds": {"F to 3 Mo": 8, "F to 2 Mo": 4}}, "known_errors": ["Against 9 binding energies of H, O and small molecules on Ru, Rh and Ir, derived from measurements, the mean absolute error was 0.33 eV (29% of the mean size) in rev-vdW-DF2, 0.49 (43%) in r²SCAN+rVV10, 0.33 (29%) in optB88-vdW and 0.29 (25%) in RPBE. In rev-vdW-DF2, all of them were too strong. RPBE's error is mostly that of NH₃ and two alkanes, which it binds too weakly or not at all. In rev-vdW-DF2, 7 differences between them of over 0.2 eV (0.61 on average) were 25% off, and 100% had the right sign. So rev-vdW-DF2 missed our pass mark (0.2 eV and 25%, with differences under 50% off and 85% right in sign). Trends between faces are barely tested. No measured case had a halogen, a precursor or a large ligand, or was on Mo or a compound.", "That check is of clean faces. Among spectators only two values were checked, water's binding among O on Ru and CO's barrier to burning among O on Rh (with 0.44 of a layer, against the measured 0.5), and the mean absolute error was 0.18 eV (20% of the mean size) in rev-vdW-DF2, 0.33 (37%) in r²SCAN+rVV10, 0.18 (21%) in optB88-vdW and 0.27 (30%) in RPBE. These are too few for a pass.", "A lower arrangement may exist. A fragment that is no step's reactant has seldom had such a start.", "Of 161 random states and tops on covered faces, a search twice as long from another seed found one lower by over 0.1 eV for 29 (18%), by 1.12 eV at most, and only a higher one for 25. It found one for 1 of the 2 that had none.", "In 14 random cases with no spin in the narrower cells, VASP's r²SCAN+rVV10 gave the saddles' heights over their two ends within 0.008 eV of this program's on average (1.0% of their mean size), and 0.04 eV at worst."], "search": "The learned potential PET-MAD relaxed 56 starts, and then 32 changes to the lowest. Another learned potential relaxed the lowest again. DFT relaxed 5 of the proposed structures.", "reaction": "NH3(g) → N* + 1.5 H2(g)", "its_energy_eV": {"covered": {"rev-vdW-DF2": -0.67, "r²SCAN+rVV10": -0.59, "optB88-vdW": -0.67, "RPBE": -0.32, "range": "0.35 eV, 62% of their mean size (0.08 eV without RPBE)", "signs": "agree"}, "clean": {"rev-vdW-DF2": -0.95, "r²SCAN+rVV10": -0.95, "optB88-vdW": -1.01, "RPBE": -0.59}}, "rise_from_the_clean_face_eV": {"rev-vdW-DF2": 0.28, "r²SCAN+rVV10": 0.36, "optB88-vdW": 0.34, "RPBE": 0.26, "range": "0.10 eV, 32% of their mean size (0.08 eV without RPBE)", "signs": "agree"}, "in_rev-vdW-DF2": {"bonded": "N to 3 Mo", "bonded_on_the_clean_face": "N to 3 Mo", "bonds_to_the_slab_Å": {"N1–Mo(s)": [1.94, 1.97, 2.03]}, "bader_charge_e": -1.15, "work_function_eV": {"the_layer_alone": 5.59, "with_it": 5.99}, "wavenumbers_cm-1": "414 497 586", "to_the_nearest_spectators_Å": ["N1–F(l) 2.71", "N1–F(l) 2.87", "N1–F(l) 3.86"], "structure_Å": "N1 0.00 0.00 1.01; Mo(s) 1.34 0.98 -0.06; Mo(s) -1.39 0.98 -0.10; Mo(s) -0.26 -1.58 -0.09; F(l) 2.69 0.02 1.33; F(l) -2.83 0.19 1.38; F(l) -0.75 3.76 1.51"}, "run_times": ["a search for a fragment's layers with the learned potential PET-MAD (90 atoms): 5,253 s on 16 vCPUs (AMD EPYC).", "anneals by molecular dynamics, and relaxations with a learned potential, and not DFT (76 atoms): 202 s on one shared H100.", "relaxations with a learned potential, and not DFT, 2 runs (76 to 77 atoms): 2 to 3 s each on one shared H100.", "rev-vdW-DF2 relaxation of a slab in our DFT code, 10 runs (76 to 77 atoms): 44 to 235 s each on 16 vCPUs (AMD EPYC, Intel Xeon).", "rev-vdW-DF2 single point on a slab in our DFT code, with a search for lower electronic states, 3 runs (76 to 77 atoms): 23 to 445 s each on 16 vCPUs (AMD EPYC, Intel Xeon).", "a search for a fragment's poses with the learned potential PET-MAD (65 atoms): 31 s on 16 vCPUs (AMD EPYC).", "a search for a fragment's poses among spectators with the learned potential PET-MAD (77 atoms): 238 s on 16 vCPUs (Intel Xeon).", "r²SCAN+rVV10 single point on a slab in our DFT code, with a search for lower electronic states, 2 runs (76 to 77 atoms): 183 to 394 s each on 16 vCPUs (Intel Xeon).", "optB88-vdW single point on a slab in our DFT code, with a search for lower electronic states, 2 runs (76 to 77 atoms): 45 to 55 s each on 16 vCPUs (AMD EPYC).", "RPBE single point on a slab in our DFT code, with a search for lower electronic states, 2 runs (76 to 77 atoms): 31 to 35 s each on 16 vCPUs (AMD EPYC, Intel Xeon).", "rev-vdW-DF2 force constants of an adsorbate by finite differences in our DFT code (77 atoms): 127 s on 16 vCPUs (AMD EPYC)."]}